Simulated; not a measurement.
{"formula": "CsK2HgCl5", "space_group": "Immm", "property": "Bader charges", "method": {"name": "r²SCAN+rVV10, with Bader's analysis of the density", "program": "our DFT code", "known_error": "In our tests on over 100 crystals, our DFT code's and VASP's mean charges of an element differed by 0.01 e in the median, and by about 0.3 e at most, in perchlorates, where our DFT code's match a calculation with all the electrons."}, "notes": ["Sites are numbered by element in the order of the structure's list, and are given only where an element's atoms differ by 0.05 e or more.", "A Bader charge is not an oxidation state: in a salt it's usually smaller, and in an alloy it also counts how the atoms share the space.", "Our own script averages the atoms' charges, and gives any maximum of the density on a bond between two like atoms of a non-metal or metalloid to those atoms.", "The values leave out spin–orbit coupling.", "The remaining notes are on the crystal's structure and ground state.", "The gap of a halide in r²SCAN+rVV10 is typically 25 to 35% too narrow, by our tests."], "structure": {"cell": {"a": 5.122, "b": 7.439, "c": 14.842}, "sites": [["Cs", "2a", 0, 0, 0], ["K", "4j", 0.5, 0, 0.295], ["Hg", "2c", 0.5, 0.5, 0], ["Cl", "2d", 0.5, 0, 0.5], ["Cl", "8l", 0, 0.2457, 0.3673]], "relaxed_in": "r²SCAN+rVV10", "starting_structure": "a calculated one from the Alexandria database"}, "values": {"mean_charges_e": {"Cs": 0.89, "K": 0.86, "Hg": 0.94, "Cl": -0.71}, "charges_of_unlike_sites_e": {"Cl1": -0.62, "Cl2": -0.73}, "mean_basin_volumes_Å3": {"Cs": 39.8, "K": 21.5, "Hg": 18.8, "Cl": 33.8}}, "ground_state": {"method": "r²SCAN+rVV10", "program": "our DFT code", "energy_above_hull_meV_per_atom": 26, "magnetic_order": "none"}, "notes_on_the_results": {"notes": ["The basins leave out 4% of the cell, where the density is under 0.001 electrons per bohr³."]}, "run_times": {"this_property": ["Our DFT code, r²SCAN+rVV10 single point with Bader charges (9 atoms, 135 k-points): 46 s on 4 vCPUs (Intel Xeon)."]}}